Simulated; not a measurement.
{"title": "A matched pair for the selective deposition of Ru: Ru(EtCp)₂, with EtOH as the inhibitor, on TiN(100) and on Si₃N₄", "precursor": "Ru(EtCp)₂ [bis(ethylcyclopentadienyl)ruthenium]", "inhibitor": "EtOH [ethanol]", "co-reactant": "H₂ [hydrogen]", "series": ["Selective deposition: each precursor, after EtOH [ethanol], on two surfaces. The first is bare TiN(100), and the second is amorphous Si₃N₄ with 4.3 NH₂ and 4.3 NH per nm²", "Selective deposition: Ru(EtCp)₂ [bis(ethylcyclopentadienyl)ruthenium], after each inhibitor, on two surfaces. The first is bare TiN(100), and the second is amorphous Si₃N₄ with 4.3 NH₂ and 4.3 NH per nm²"], "method": "Plane-wave PAW DFT, on periodic slabs. Learned potentials quenched any glass and proposed the poses and paths, and r²SCAN+rVV10 refined the lowest, so it gives the structures, bond lengths and charges. The other functionals' energies are single points on those structures, with hybrids only where the slab has a gap. A lower pose or path may exist, and only a few sorts of first reaction were searched. On a layer those were up to three sorts at what is left of the surface, and one attack on the inhibitor.", "known_errors": "Such calculations failed our test of whether they predict a measured selectivity. A kinetic rule, which we fixed beforehand, turned their energies into a call of growth on one surface, on the other, or with no selectivity. It was right for 22 of 50 published cases (44%), where always saying “no selectivity” is right for 25. Of the 25 selective cases it got 6 and had 3 backwards, and it called 9 of the other 25 selective. Where all the functionals agreed it was right for 19 of 38. On 24 further cases it got 11, as does that same guess. This tests the slabs, the energies and that rule together, and says nothing of any one energy's accuracy. The simpler comparisons of rates that are given here weren't tested themselves, and neither they nor the methods' agreement should be read as a forecast of whether or where a film grows. Each surface is one small, ideal patch, which is taken to stay as it is. A rate is that of the most reactive site that was found, however scarce, so a face with few such sites can seem as reactive as one with many. Steps, grain boundaries, dirt, later reactions, the precursor's decomposition in the gas and the growth of nuclei are left out, so a ratio of first steps' rates isn't a film's selectivity. This method's transition states missed our check against measurements: r²SCAN+rVV10 put 18 of 19, mostly of small molecules on silicon and metals, lower against the gas than experiments do, and was off by 0.38 eV on average (76% of their mean size, or 3.7 decades in a rate at 250 °C), and rev-vdW-DF2 by 0.30 eV (59%). A second check judged r²SCAN+rVV10's mean errors by pass marks that we fixed beforehand. Its measurements are mostly of small molecules, and its desorptions mostly of weakly bound ones, near 200 K. The 55 free-energy barriers to desorption from metals were 22% off, mostly too high, which passes, but is no better than guessing one value for all (rev-vdW-DF2 was 30% off, mostly too low, and misses). Without Au and Ag r²SCAN+rVV10's error is 32%, which would miss. The 31 on bare oxides and graphite were 18% off, which passes (rev-vdW-DF2 was 29% off, and misses). The 20 prefactors of desorption were 1.5 decades off, mostly too high, which only just passes, but is no better than guessing one value for all. The 16 free-energy barriers to a first reaction on metals were 26% off, mostly too low, which misses (rev-vdW-DF2 was 26% off, mostly too low, and misses). The 14 free-energy barriers to a layer's decomposition on metals were 51% off, mostly too high, which misses, and is no better than guessing one value for all (rev-vdW-DF2 was 50% off, and misses). The worst was four times too high, in a perfect layer that left its fragments no free site, and 3 more layers gave no value. The 10 chances that a precursor reacts at a collision were 4.2 decades off, too high in 8, which misses, and is no better than guessing one value for all (rev-vdW-DF2 was 4.0 decades off, too high in 8, and misses). About half of those references are our estimates from the dose that saturates a face, whereas the calculation is for its best site. The 12 chances that H₂ or CH₄ reacts at a collision with a metal were 1.6 decades off, too high in 12, which passes (rev-vdW-DF2 was 1.0 decades off, too high in 10, and passes). The 43 full layers' densities were 27% off, which misses. On metals the outcome was right for 42 of 43 molecules that react on heating, and 18 of 27 that leave whole, which misses. Another 5 of its slowest cases hadn't ended. No rate was checked for a precursor of Mo, Ru or Hf, on a native oxide, or for any precursor on a layer. The Si₃N₄ slab isn't in its lowest form. The values here count from the slab as it was prepared, unless they say otherwise.", "definitions": "Energies are electronic ones, in eV, with no zero-point term. A binding energy, a top and a reaction energy count from the surface and the molecule apart, and are negative where they lie lower. A reaction's top is its highest saddle, or what stands in for one, and its products may lie higher still. Its barrier is that top above the whole molecule's bound state, as it's given. No barrier was searched between that state and the gas or a path's start, so the desorption barrier is taken as the binding's size. A reaction's values are those of the site where its path was followed, and its product may lie lower at another. A table of the fastest reaction's rates takes each method's own fastest at each temperature. But on a layer each reaction's way in from the gas was followed too, and gives the top where it's the harder step. A layer's loss counts from the intact layer, with any co-reactant apart. It's that of one of the better-held molecules, so a weaker one may go sooner, and the last ones later. A method that has no value for it is given r²SCAN+rVV10's in the fates. Those and the uptakes are a freshly dosed layer's, before any co-reactant. A star marks what is bound to the surface, and ·H a molecule or ligand that has taken up a hydrogen.", "rates": {"about": "Rates are by transition-state theory, from each named method's energies on r²SCAN+rVV10's structures, with a value for each temperature. The spread is the range of the methods' logarithms. rev-vdW-DF2 and optB88-vdW are close kin, so their agreement shows little. Gases are ideal, with their translation, rigid rotation, symmetry number and spin. Calculated vibrations are r²SCAN+rVV10's harmonic ones, of the whole molecule and of the surface's light atoms that it engages. A small imaginary one counts as real, and any under 50 cm⁻¹ is raised to that. Estimated vibrations come from a rule of ours, which turns a gas's rigid motions into soft vibrations and is fitted to calculated ones, so their prefactors are only typical ones. On 919 calculated states, most of them outside that fit, it misses the free energy's thermal part by 12% on average (about 13-fold in a rate at 280 °C), and by far more with bulky ligands, so it's shifted to match a like calculated state where there is one. For a bulky precursor that is bonded or reacting on an insulator's layer, that shift instead comes from fits of ours to how tightly its structure is held, made on about 4,000 calculated states. With each face left out in turn, they miss those states' thermal part by 5% on average (about threefold in a rate at 250 °C). They're less sure in the most crowded states, and at a top that is no saddle. On a conductor's layer the same fits are used, and are less sure, since they were made on insulators. They're corrected there by half of their mean miss on the clean face, for that precursor or else for others. Every site is taken to cover 0.2 nm², to match the calculated one, to ignore its neighbours and to trap each molecule that strikes it while it's empty. Desorption follows from that by detailed balance. “At once” marks a constant over kT/h, about 10¹³ s⁻¹, where this theory fails and no spread is given. A reaction's rate is how fast an unreacted site is converted for good, if that were its only reaction. A product can fall back until its by-product leaves, or until a further step uses it up, which is assumed to take a second. Only the time that a site spends unreacted is counted, so a rate can exceed that step's. A layer's group that leaves as a molecule counts as lost only once it's in the gas. An H atom that splits off an arriving molecule on a metal is assumed not to return. The rate includes the wait for a molecule, so it can't exceed the collisions, and methods that all reach that limit may still differ on the barrier. Tunnelling, other conformers and a weakly bound molecule's free gliding are left out, so the spread isn't the whole error. These are single steps on an ideal face, and not rates of growth.", "celsius": [150, 250, 350], "pressures_Pa": {"precursor": 10, "inhibitor": 100, "co-reactant": 100}}, "surfaces": {"TiN(100)": {"is": "bare TiN(100)", "work_function_eV": {"r²SCAN+rVV10": 2.79}}, "Si₃N₄": {"is": "amorphous Si₃N₄ with 4.3 NH₂ and 4.3 NH per nm²", "note": "This is one patch of 1.2 nm² of one glass, whose sites differ from each other and from other patches'. Its top has tetrahedra that share an edge, which may be unusually reactive.", "slab's_band_edges_from_the_vacuum_eV": {"r²SCAN+rVV10": {"highest_filled": -4.53, "lowest_empty": -0.76}, "HSE06-D3(BJ)": {"highest_filled": -5.15, "lowest_empty": -0.75}}}}, "precursor_on_the_clean_surfaces": {"TiN(100)": {"cell": "1.16 nm², 104 atoms before the gas, 3×3 k-points and 510 eV", "doubts": ["Some of these results are doubtful; see the notes after them."], "whole_molecule": {"held_by": "no bond or hydrogen bond, going by distances", "shortest_distances_Å": {"its C to the face's Ti": 2.78}, "bader_charge_of_the_bound_molecule_e": -0.08, "binding_energy_eV": {"r²SCAN+rVV10": -1.09, "rev-vdW-DF2": -0.86, "optB88-vdW": -1.1, "spread": "0.24 eV (22%)"}, "vibrations": "calculated", "desorption": {"log10_prefactor_per_second_at_250_C": 17.9, "log10_rate_constant_per_second": {"r²SCAN+rVV10": [5.9, 8.2, 9.8], "rev-vdW-DF2": [8.6, 10.4, 11.6], "optB88-vdW": [5.8, 8.2, 9.7], "spread": [2.8, 2.2, 1.9]}}}, "fastest_reaction_by_r²SCAN+rVV10_at_250_C": {"equation": "Ru(EtCp)₂ → C₁₄H₁₇Ru* + H*, by C–H scission, on the face's metal atoms", "doubts": ["Some of these results are doubtful; see the notes after them."], "sort": "scission of one of its C–H bonds on the face's metal atoms", "lengths_at_its_top_Å": {"C–H, parting": 2.07}, "bader_charge_of_the_gas's_atoms_at_its_end_e": -1.14, "barrier_eV": {"r²SCAN+rVV10": 1.41, "rev-vdW-DF2": 1.35, "optB88-vdW": 1.31, "spread": "0.10 eV (7%)"}, "top_eV": {"r²SCAN+rVV10": 0.33, "rev-vdW-DF2": 0.49, "optB88-vdW": 0.21, "spread": "0.28 eV (85%)"}, "reaction_energy_eV": {"r²SCAN+rVV10": -0.68, "rev-vdW-DF2": -0.2, "optB88-vdW": -0.58, "spread": "0.48 eV (71%)"}, "vibrations": "calculated", "log10_prefactor_per_second_at_250_C": 13.2, "notes_on_the_results": {"doubts": ["By r²SCAN+rVV10 at 250 °C its H could return within a second, so its rate holds only if that H is carried off.", "On its path the molecule comes near its periodic image, so the values include that contact.", "Its reaction energy is that of a lower form of the product, to which no way was calculated."]}}, "log10_rate_of_the_fastest_reaction_per_site_per_second": {"r²SCAN+rVV10": [-3.4, -2.9, -2.6], "rev-vdW-DF2": [-4.5, -3.9], "optB88-vdW": [-2.0, -1.8, -1.6]}, "other_reactions": [{"equation": "Ru(EtCp)₂ → C₁₄H₁₇Ru* + H*, by C–H scission, with the H going to the face's N", "doubts": ["Some of these results are doubtful; see the notes after them."], "r²SCAN+rVV10": {"reaction_energy_eV": -0.38}, "notes_on_the_results": {"doubts": ["At 250 °C its product mostly falls back.", "On its path the molecule comes near its periodic image, so the values include that contact."]}}, {"equation": "Ru(EtCp)₂ → Ru(EtCp)* + EtCp*", "r²SCAN+rVV10": {"top_eV": 1.11, "reaction_energy_eV": -1.98}}], "notes_on_the_results": {"doubts": ["The program warned of the electronic state or energy of the bound molecule (density in vacuum)."]}}, "Si₃N₄": {"cell": "1.16 nm², 105 atoms before the gas, 1×1 k-points and 510 eV", "doubts": ["Some of these results are doubtful; see the notes after them."], "whole_molecule": {"held_by": "no bond or hydrogen bond, going by distances", "shortest_distances_Å": {"its H to the face's Si": 2.65}, "bader_charge_of_the_bound_molecule_e": -0.01, "binding_energy_eV": {"r²SCAN+rVV10": -0.91, "rev-vdW-DF2": -0.8, "optB88-vdW": -1.08, "HSE06-D3(BJ)": -1.05, "ωB97M-V": -1.04, "spread": "0.28 eV (31%)"}, "vibrations": "calculated", "desorption": {"log10_prefactor_per_second_at_250_C": 17.6, "log10_rate_constant_per_second": {"r²SCAN+rVV10": [8.0, 9.8, 11.0], "rev-vdW-DF2": [9.3, 10.9, 12.0], "optB88-vdW": [6.0, 8.2, 9.7], "HSE06-D3(BJ)": [6.3, 8.5, 9.9], "ωB97M-V": [6.5, 8.6, 10.0], "spread": [3.3, 2.7, 2.3]}}}, "fastest_reaction_by_r²SCAN+rVV10_at_250_C": {"equation": "N–H* + Ru(EtCp)₂ → N–Ru(EtCp)* + EtCpH", "doubts": ["Some of these results are doubtful; see the notes after them."], "sort": "exchange of its EtCp with the face's N–H", "lengths_at_its_top_Å": {"N–H, parting": 1.43, "H–C, forming": 1.29, "Ru–N, forming": 2.11}, "barrier_eV": {"r²SCAN+rVV10": 2.53, "rev-vdW-DF2": 2.42, "optB88-vdW": 2.37, "HSE06-D3(BJ)": 2.73, "ωB97M-V": 3.03, "spread": "0.66 eV (26%)"}, "top_eV": {"r²SCAN+rVV10": 1.61, "rev-vdW-DF2": 1.62, "optB88-vdW": 1.29, "HSE06-D3(BJ)": 1.68, "ωB97M-V": 1.99, "spread": "0.70 eV (43%)"}, "reaction_energy_with_the_by_product_in_the_gas_eV": {"r²SCAN+rVV10": 1.74, "rev-vdW-DF2": 1.67, "optB88-vdW": 1.47, "HSE06-D3(BJ)": 1.69, "ωB97M-V": 1.82, "spread": "0.35 eV (20%)"}, "desorption_barrier_of_the_by_product_eV": {"r²SCAN+rVV10": 0.66, "rev-vdW-DF2": 0.56, "optB88-vdW": 0.74, "HSE06-D3(BJ)": 0.54, "ωB97M-V": 0.48, "spread": "0.26 eV (39%)"}, "vibrations": "calculated", "log10_prefactor_per_second_at_250_C": 12.3, "notes_on_the_results": {"doubts": ["A stretch of its way has no located saddle, and a higher one may lie there.", "A path with a saddle 0.18 eV lower was passed over, for its poorer product or its other stages."]}}, "log10_rate_of_the_fastest_reaction_per_site_per_second": {"r²SCAN+rVV10": [-20.0, -16.4, -14.0], "rev-vdW-DF2": [-20.1, -16.5, -14.1], "optB88-vdW": [-16.2, -13.4, -11.4], "HSE06-D3(BJ)": [-20.8, -17.1, -14.5], "ωB97M-V": [-24.4, -20.1, -17.0], "spread": [8.2, 6.7]}, "notes_on_the_results": {"doubts": ["The bound molecule comes within 2.7 Å of its periodic image, so its energy includes that contact."]}}}, "inhibitor_on_the_clean_surfaces": {"TiN(100)": {"cell": "1.16 nm², 104 atoms before the gas, 3×3 k-points and 540 eV", "whole_molecule": {"held_by": "1 bond between its O and the face's Ti and 1 hydrogen bond between its H and the face's N", "shortest_distances_Å": {"its O to the face's Ti": 2.28, "its H to the face's N": 2.18}, "bader_charge_of_the_bound_molecule_e": -0.03, "binding_energy_eV": {"r²SCAN+rVV10": -0.9, "rev-vdW-DF2": -0.77, "optB88-vdW": -0.86, "spread": "0.13 eV (14%)"}, "vibrations": "calculated", "desorption": {"log10_prefactor_per_second_at_250_C": 16.7, "log10_rate_constant_per_second": {"r²SCAN+rVV10": [7.2, 9.0, 10.2], "rev-vdW-DF2": [8.7, 10.2, 11.2], "optB88-vdW": [7.6, 9.4, 10.5], "spread": [1.5, 1.2, 1.0]}}}, "fastest_reaction_by_r²SCAN+rVV10_at_250_C": {"equation": "EtOH → OEt* + H*, by O–H scission, with the H going to the face's N", "doubts": ["Some of these results are doubtful; see the notes after them."], "sort": "scission of its O–H bond at the face's N", "lengths_at_its_top_Å": {"O–H, parting": 1.27, "H–N, forming": 1.26}, "bader_charge_of_the_gas's_atoms_at_its_end_e": -0.27, "barrier_eV": {"r²SCAN+rVV10": 0.35, "rev-vdW-DF2": 0.37, "optB88-vdW": 0.4, "spread": "0.05 eV (14%)"}, "top_eV": {"r²SCAN+rVV10": -0.55, "rev-vdW-DF2": -0.4, "optB88-vdW": -0.46, "spread": "0.15 eV (27%)"}, "vibrations": "calculated", "log10_prefactor_per_second_at_250_C": 12.6, "notes_on_the_results": {"doubts": ["By r²SCAN+rVV10 at 250 °C its H could return within a second, so its rate holds only if that H is carried off."]}}, "other_reactions": [{"equation": "EtOH → C₂H₅O* + H*, by C–H scission, with the H going to the face's N", "notes_on_the_results": {"doubts": ["At 250 °C its product mostly falls back."]}}, {"equation": "EtOH → C₂H₅O* + H*, by C–H scission, on the face's metal atoms", "r²SCAN+rVV10": {"top_eV": 0.86}}]}, "Si₃N₄": {"cell": "1.16 nm², 105 atoms before the gas, 1×1 k-points and 540 eV", "whole_molecule": {"held_by": "1 hydrogen bond between its H and the face's N and 2 hydrogen bonds between its O and the face's H", "shortest_distances_Å": {"its H to the face's N": 1.91, "its O to the face's H": 2.01}, "bader_charge_of_the_bound_molecule_e": -0.04, "binding_energy_eV": {"r²SCAN+rVV10": -0.88, "rev-vdW-DF2": -0.81, "optB88-vdW": -0.9, "HSE06-D3(BJ)": -0.88, "ωB97M-V": -0.84, "spread": "0.09 eV (10%)"}, "vibrations": "calculated", "desorption": {"log10_prefactor_per_second_at_250_C": 16.6, "log10_rate_constant_per_second": {"r²SCAN+rVV10": [7.3, 9.1, 10.3], "rev-vdW-DF2": [8.1, 9.7, 10.8], "optB88-vdW": [7.1, 8.9, 10.1], "HSE06-D3(BJ)": [7.4, 9.1, 10.3], "ωB97M-V": [7.8, 9.5, 10.6], "spread": [1.0, 0.8, 0.7]}}}, "fastest_reaction_by_r²SCAN+rVV10_at_250_C": {"equation": "EtOH → OEt* + H*, by O–H scission, opening one of the face's Si–N bonds", "doubts": ["Some of these results are doubtful; see the notes after them."], "sort": "scission of its O–H bond", "lengths_at_its_top_Å": {"O–H, parting": 1.87, "N–Si, parting": 1.9, "H–N, forming": 1.02, "O–Si, forming": 2.41}, "bader_charge_of_the_gas's_atoms_at_its_end_e": -0.49, "barrier_eV": {"r²SCAN+rVV10": 1.29, "rev-vdW-DF2": 1.23, "optB88-vdW": 1.26, "HSE06-D3(BJ)": 1.37, "ωB97M-V": 1.35, "spread": "0.14 eV (11%)"}, "top_eV": {"r²SCAN+rVV10": 0.41, "rev-vdW-DF2": 0.42, "optB88-vdW": 0.36, "HSE06-D3(BJ)": 0.49, "ωB97M-V": 0.51, "spread": "0.15 eV (37%)"}, "vibrations": "calculated", "log10_prefactor_per_second_at_250_C": 11.8, "notes_on_the_results": {"doubts": ["Its reaction energy is that of a lower form of the product, to which no way was calculated."]}}, "other_reactions": [{"equation": "NH₂* + EtOH → OEt* + NH₃", "r²SCAN+rVV10": {"reaction_energy_with_the_by_product_in_the_gas_eV": -0.73}}]}}, "inhibitor_layers": {"TiN(100)": {"form": "a layer of C₂H₅O from EtOH, held by O–Ti bonds (EtOH → C₂H₅O* + ½ H₂)", "molecules_in_the_cell": 12, "molecules_per_nm2": 6.7, "bonds_to_the_face": {"O–Ti": {"for_each_molecule": 1.0, "mean_Å": 1.82}}, "share_of_the_face_hidden_from_above": 0.98, "widest_opening_from_above_Å": 0.5, "widest_opening_with_one_missing_Å": 2.6, "energy_of_adding_the_first_eV": {"r²SCAN+rVV10": -1.43, "rev-vdW-DF2": -1.22, "optB88-vdW": -1.38, "spread": "0.21 eV (15%)"}, "loss_by_heat": {"equation": "C₂H₅O* → C₂H₅* + O*", "doubts": ["Some of these results are doubtful; see the notes after them."], "top_eV": {"r²SCAN+rVV10": 1.98, "rev-vdW-DF2": 2.0, "optB88-vdW": 1.9, "spread": "0.10 eV (5%)"}, "reaction_energy_eV": {"r²SCAN+rVV10": 0.72, "rev-vdW-DF2": 0.97, "optB88-vdW": 0.84, "spread": "0.25 eV (35%)"}, "vibrations": "calculated and estimated", "log10_rate_of_crossing_its_top_per_molecule_per_second": {"r²SCAN+rVV10": [-9.0, -4.7, -1.7], "rev-vdW-DF2": [-9.2, -4.8, -1.8], "optB88-vdW": [-8.1, -3.9, -1.1], "spread": [1.1, 0.9, 0.7]}, "notes_on_the_results": {"doubts": ["By r²SCAN+rVV10 at 250 °C its product mostly falls back, so its rate of crossing is an upper limit on its decomposing by this path.", "In C₂H₅O* → C₂H₅* + O* nothing was followed to the gas. Its products lie where the path ended, which may be far above their lowest places. So the molecule may decompose nearly as fast as it crosses that top."]}}, "loss_by_H₂": {"equation": "C₂H₅O* + H₂ → EtOH + H*", "top_eV": {"r²SCAN+rVV10": 0.44, "rev-vdW-DF2": 0.51, "optB88-vdW": 0.56, "spread": "0.12 eV (27%)"}, "note": "In r²SCAN+rVV10 its top is crossed far faster than this, and the rate is set by the escape of what leaves.", "reaction_energy_with_the_by_product_adsorbed_eV": {"r²SCAN+rVV10": 0.4, "rev-vdW-DF2": 0.48, "optB88-vdW": 0.53, "spread": "0.13 eV (32%)"}, "reaction_energy_with_the_by_product_in_the_gas_eV": {"r²SCAN+rVV10": 2.13, "rev-vdW-DF2": 2.01, "optB88-vdW": 2.23, "spread": "0.22 eV (10%)"}, "vibrations": "calculated", "log10_rate_per_molecule_per_second": {"rev-vdW-DF2": [-15.9, -11.3, -8.1], "optB88-vdW": [-18.5, -13.4, -9.9]}}}, "Si₃N₄": {"form": "a layer of C₂H₅O and H from EtOH, held by O–Si bonds, in which each molecule has opened one of the face's own bonds (EtOH → C₂H₅O* + H*)", "doubts": ["Some of these results are doubtful; see the notes after them."], "molecules_in_the_cell": 2, "molecules_per_nm2": 1.7, "height_Å": 3.8, "bonds_to_the_face": {"O–Si": {"for_each_molecule": 1.0, "mean_Å": 1.65}}, "share_of_the_face_hidden_from_above": 0.34, "widest_opening_from_above_Å": 6.7, "widest_opening_with_one_missing_Å": 8.9, "face's_protons_left_in_the_cell": {"N–H": 17}, "energy_of_adding_the_first_eV": {"r²SCAN+rVV10": -1.98, "rev-vdW-DF2": -1.71, "optB88-vdW": -1.88, "HSE06-D3(BJ)": -1.9, "ωB97M-V": -1.98, "spread": "0.27 eV (14%)"}, "notes_on_the_results": {"doubts": ["By r²SCAN+rVV10 this form wouldn't be taken up in 100 s at 100 Pa and then stay for a second, between 100 and 300 °C, so the layer may not form.", "The layer that we call full hides 34% of the face, not counting the face's own groups, and has an opening 6.7 Å wide. One more molecule can be added, and only our criterion on its energy stops the layer there.", "Its first molecule's energy is -1.98 eV in r²SCAN+rVV10, where the separate calculation of its reactions on the clean face gave -1.26, at another site or in another pose or cell."]}}}, "precursor_on_a_full_layer": {"TiN(100)": {"cell": "1.78 nm², with 256 atoms in the slab and its layer, 2×2 k-points and a cutoff of 540 eV", "not_searched": ["The clean face's reaction Ru(EtCp)₂ → Ru(EtCp)* + EtCp* wasn't searched here.", "The clean face's reaction Ru(EtCp)₂ → C₁₄H₁₇Ru* + H*, by C–H scission, with the H going to the face's N wasn't searched here."], "whole_molecule": {"held_by": "no bond or hydrogen bond, going by distances", "shortest_distances_Å": {"its H to an inhibitor's H": 2.23}, "height_of_its_Ru_above_the_undisturbed_layer's_highest_heavy_atom_Å": 3.7, "bader_charge_of_the_bound_molecule_e": 0.0, "binding_energy_eV": {"r²SCAN+rVV10": -0.62, "rev-vdW-DF2": -0.55, "optB88-vdW": -0.82, "spread": "0.27 eV (44%)"}, "vibrations": "estimated", "desorption": {"log10_rate_constant_per_second": {"r²SCAN+rVV10": [12.1, "at once", "at once"], "rev-vdW-DF2": ["at once", "at once", "at once"], "optB88-vdW": [9.8, 11.4, 12.5]}}}, "fastest_reaction_by_r²SCAN+rVV10_at_250_C": {"equation": "Ru(EtCp)₂ → C₁₄H₁₇Ru* + H*, by C–H scission, with the H going to an inhibitor's O", "doubts": ["Some of these results are doubtful; see the notes after them."], "sort": "scission of one of its C–H bonds at an inhibitor's O", "reaction_energy_eV": {"r²SCAN+rVV10": 1.69, "rev-vdW-DF2": 2.02, "optB88-vdW": 1.77, "spread": "0.33 eV (20%)"}, "vibrations": "estimated", "notes_on_the_results": {"doubts": ["Its energy rises all the way to its products, with no transition state. By r²SCAN+rVV10 at 250 °C its product mostly falls back, so its rate rests on the assumed further step, and would be higher if that is quicker."]}}, "log10_rate_of_the_fastest_reaction_per_site_per_second": {"r²SCAN+rVV10": [-36.0, -32.0, -29.4], "rev-vdW-DF2": [-39.8, -35.2, -32.0], "optB88-vdW": [-36.8, -32.8, -30.0], "spread": [3.8, 3.2, 2.6]}}, "Si₃N₄": "It wasn't calculated, since this layer isn't shown to stay at any of these temperatures, by any of the methods."}, "precursor_on_a_layer_with_one_molecule_missing": {"TiN(100)": "Its search failed, or found no lasting reaction though the full layer's did, so no value is given.", "Si₃N₄": "It wasn't calculated, since this layer isn't shown to stay at any of these temperatures, by any of the methods."}, "comparison": {"about": "These are calculated steps on ideal slabs, and no forecast of whether or where a film grows, even where the methods agree. A rule that we built on such steps called 22 of 50 published cases of selective deposition rightly (44%), where always saying “no selectivity” gets 25. What follows comes from the same states as the rates above. The precursor's uptake is how often an empty site gains it for at least a second. Where the bound molecule stays that long, every collision is assumed to count, less any that a calculated saddle before that state turns back. Otherwise it's the collisions times the chance of its likeliest reaction that leaves its central atom there. It has a range where a product can fall back or carry that atom off, or where the whole molecule, if it ignored its neighbours, would fill most sites but leaves within a second, as the further step that uses that state up takes a second or no time. Where r²SCAN+rVV10 has a by-product leave within that second, its calculated exit is the further step, and gives no range. By our own criterion the inhibitor stays where a lone molecule takes the layer's form within 100 s at 100 Pa, and then can't return to the gas within a second. A form that loses an H to a metal, or an acidic one to a bare metallic nitride's N or a metal's adsorbed O (whose hop to the metal is assumed), stays instead unless it's over 0.2 eV uphill in free energy, with that H adsorbed or gone as H₂ at 0.1 Pa, and always where we lack the H's energy. The layer is then taken to be complete, unless heat removes one of its molecules, or takes one over the top of a scission on a metal (other than a β hydrogen's), within a second, which may only thin it, and the precursor then has no rate. Nor has it where a form that wouldn't last crosses such a top, or loses one of two fragments other than H, sooner than it returns to the gas. Otherwise, where no form stays the surface is taken to be clean, though a few molecules may still break there, and where only another form does, whose layer wasn't calculated, the precursor has no rate. A layer is full by our own cut-off on what a further molecule gains, and a missing molecule's site is as it was before the inhibitor came. Further bonds, cross-links and reactions of a molecule's leftover ligands are left out, and only a few sorts of loss were searched. A form that has given off a by-product is assumed not to return, though on a hydroxylated oxide it might, by taking a neighbouring OH's proton.", "the_inhibitor's_fate": {"TiN(100)": {"r²SCAN+rVV10": ["stays", "stays", "stays"], "rev-vdW-DF2": ["stays", "stays", "stays"], "optB88-vdW": ["stays", "stays", "stays"]}, "Si₃N₄": {"r²SCAN+rVV10": ["doesn't stay by the paths that were found", "doesn't stay by the paths that were found", "doesn't stay by the paths that were found"], "rev-vdW-DF2": ["doesn't stay by the paths that were found", "doesn't stay by the paths that were found", "doesn't stay by the paths that were found"], "optB88-vdW": ["doesn't stay by the paths that were found", "doesn't stay by the paths that were found", "doesn't stay by the paths that were found"], "HSE06-D3(BJ)": ["doesn't stay by the paths that were found", "doesn't stay by the paths that were found", "doesn't stay by the paths that were found"], "ωB97M-V": ["doesn't stay by the paths that were found", "doesn't stay by the paths that were found", "doesn't stay by the paths that were found"]}}, "log10_of_the_precursor's_uptake_on_TiN(100)_over_that_on_Si₃N₄": {"without the inhibitor": {"r²SCAN+rVV10": ["16.6 to 21.8", "13.5 to 17.7", "11.4 to 15.0"], "rev-vdW-DF2": ["14.8 to 18.7", "12.1 to 15.2", "10.2 to 12.9"], "optB88-vdW": ["14.2 to 17.1", "11.6 to 13.9", "9.8 to 11.8"], "spread": [4.7, 3.8, 3.2]}}, "at_250_C": {"the inhibitor": "By r²SCAN+rVV10, on TiN(100) the inhibitor stays, and on Si₃N₄ it doesn't stay by the paths that were found. On TiN(100) the layer's form lasts only if the H that it loses is carried off. On Si₃N₄ the inhibitor would react in about 10^3.8 s, so a longer dose or a slightly lower barrier would leave some of it. ", "without the inhibitor": "By r²SCAN+rVV10, on TiN(100) the precursor is taken up by reacting (Ru(EtCp)₂ → C₁₄H₁₇Ru* + H*, by C–H scission, on the face's metal atoms), at about 10^-3 s⁻¹, or at about 10^1 s⁻¹ if the product of another path (Ru(EtCp)₂ → C₁₄H₁₇Ru* + H*, by C–H scission, with the H going to the face's N), which can fall back, is used up at once. On TiN(100) that holds only if the H that it loses doesn't return. On Si₃N₄ the precursor is taken up by reacting (N–H* + Ru(EtCp)₂ → N–Ru(EtCp)* + EtCpH), at under 10^-10 s⁻¹. On Si₃N₄ part of that reaction's way has no calculated top, so the rate may be too high. On Si₃N₄ that reaction may have an easier way than the one that is given, so the rate may be too low. Its calculated uptake is at least tenfold faster on TiN(100) by all 3 methods."}}, "run_times": {"about": "Measured hours of all the calculations that this pair draws on, most of which other records share. A card is a GPU.", "programs": ["dft", "dft", "PET-MAD-S 1.6.0", "dft-python", "simple-dftd3 1.7"], "r²SCAN+rVV10": {"core_hours": 2456.15, "card_hours": 0.33}, "rev-vdW-DF2": {"core_hours": 190.76}, "optB88-vdW": {"core_hours": 258.83}, "HSE06-D3(BJ)": {"core_hours": 1.67, "card_hours": 0.09}, "ωB97M-V": {"core_hours": 4.08, "card_hours": 0.16}, "searches, and other runs": {"core_hours": 924.16, "card_hours": 0.26}}}